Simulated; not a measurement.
{"formula": "Ag2HgGeS4", "space_group": "Pc", "property": "point defect", "of": {"defect": "Ag on Hg's site"}, "method": {"name": "r²SCAN supercell at one k-point, searched from several starting structures in PBEsol, corrected for its size, and set against HSE06's band edges", "program": "VASP 6.6.1, with our DFT code for the band edges and the permittivity, and pydefect 0.10.1 for the correction", "known_error": "This sort of defect wasn't checked systematically, but donors' levels deeper than 0.1 eV were 0.4 eV from measured ones on average, and anion vacancies' 0.6 eV; formation energies were 0.5 eV off for Schottky and Frenkel pairs, nearly all in halides, and a like calculation of neutral oxygen vacancies was 0.8 eV off."}, "notes": ["Charges from +3 to −3 were calculated, in a supercell of 48 atoms whose images lie 9.6 Å apart. There, at one mean-value k-point, away from Γ, VASP relaxed 22 defect structures with PBEsol, and then, with r²SCAN, the best at each charge that the defect held. A relaxation stops, often at its first step in the second functional, once it is predicted to gain under 4 meV more in the first or 8 meV in the second, and that gain is counted. One that runs out of steps may have up to 50 meV left. The size correction (after Kumagai and Oba) uses a static permittivity of 12.0 to 13.4 by axis.", "Where Ag has a partly filled d or f shell, its levels are less sure, since r²SCAN misplaces such a shell.", "Only the nearest neighbours are listed, so longer bonds may be left out.", "The remaining notes are on the crystal's structure and ground state.", "r²SCAN puts Cu's and Ag's filled d levels too high, so such a compound's gap is typically 0.6 to 1.1 eV too narrow, and can close."], "caution": "Some of these results are doubtful; see the notes after them.", "values": {"host_band_gap_eV": 1.54, "stable_charges": [-1], "further_charges_may_be_stable": true, "transition_levels": [], "formation_energy_with_fermi_level_at_valence_band_top_eV": {"-1": 0.85}, "formation_energy_with_fermi_level_in_mid_gap_eV": 0.08, "growth_for_these_energies": {"favours_the_defect": "most", "chemical_potentials_from_elements_at_0_K_eV": {"Ag": -0.28, "Hg": -0.62}, "in_equilibrium_with": ["elemental S", "solid Ag₁₀Ge₃S₁₁ (structure by analogy)", "solid Ag₂GeS₃ from the Materials Project"]}, "opposite_growth": {"chemical_potentials_from_elements_at_0_K_eV": {"Ag": -0.11, "Hg": 0.0}, "in_equilibrium_with": ["elemental Hg", "solid HgS from the Materials Project", "solid GeS₂ from the Materials Project"], "adds_to_formation_energy_eV": 0.45}}, "structure": {"cell": {"a": 6.661, "b": 6.928, "c": 10.405, "beta": 129.46}, "sites": [["Ag", "2a", 0, 0.1512, 0], ["Ag", "2a", 0.2283, 0.317, 0.7537], ["Hg", "2a", 0.7211, 0.3116, 0.2383], ["Ge", "2a", 0.491, 0.1822, 0.4975], ["S", "2a", 0.1596, 0.1835, 0.5001], ["S", "2a", 0.3676, 0.3322, 0.267], ["S", "2a", 0.6081, 0.1179, 0.9922], ["S", "2a", 0.8278, 0.3295, 0.7285]], "relaxed_in": "r²SCAN", "starting_structure": "a calculated one from the Materials Project"}, "ground_state": {"method": "r²SCAN", "program": "our DFT code", "energy_above_hull_meV_per_atom": 0, "magnetic_order": "none"}, "notes_on_the_results": {"notes": ["Aligned by the mean electrostatic potential, HSE06's valence-band top lies 0.44 eV below r²SCAN's, and its conduction-band bottom 0.23 eV above r²SCAN's, whose gap is 0.86 eV with the supercell's settings. These values leave out spin–orbit coupling, which narrows the ground state's gap by 0.02 eV. Unless it is said below, a deep level stays put while those edges move, so its depth changes by that edge's shift.", "At a charge of −1, it has 4 S at 2.49 to 2.56 Å, where Hg had 4 S at 2.54 to 2.61 Å. At a charge of +1, it has 4 S at 2.49 to 2.61 Å, where Hg had 4 S at 2.54 to 2.61 Å, and 2 S atoms have moved 0.7 to 0.9 Å off their sites.", "At a charge of +1, but for the move of the valence-band top to HSE06's, holes are bound hardly more deeply than in the perfect crystal, if at all, and may lie on the host. So that charge isn't counted. Whether a charge more positive than −1 is stable isn't known, since that turns on an energy that this method can't give.", "These numbers aren't settled, and are only for information. With the Fermi level at the valence-band top, the formation energy came out at 1.40 eV at a charge of +3, 0.93 eV at +2, 0.63 eV at +1 and 0.75 eV at 0. Counted from the valence-band top, the runs put the level (+1/−1) at 0.11 eV.", "With the Fermi level less than 0.69 eV below the conduction-band bottom its energy is below zero, so it would form until it had pushed the Fermi level back."]}, "run_times": {"this_property": ["Our DFT code, HSE06 single point with band energies (16 atoms, 54 k-points, bands at 1 k-point): 2.2 min on 32 vCPUs (AMD EPYC).", "Our DFT code, r²SCAN single point with band energies (16 atoms, 54 k-points, bands at 4 k-points): 20 s on 4 vCPUs (AMD EPYC 9R45).", "Our DFT code, r²SCAN DFPT Γ-point phonons, permittivity and Born charges with their ground state (16 atoms, 72 k-points, 294-point k-mesh for the density and further k-points of its own for the field's response): 9.4 min on 16 vCPUs (Intel Xeon).", "pydefect, finite-size charge corrections, 23 runs: 2 to 3 s each on 4 vCPUs (AMD EPYC), summing to 47 s.", "Its runs, timed or not, include those on the perfect crystal, and any on an element, but not those behind its hull of competing phases."]}}